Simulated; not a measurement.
{"formula": "Mn3TeO6", "space_group": "R-3", "property": "magnetic ground state among collinear orders", "method": {"name": "r²SCAN+U (U = 1.7 eV on Mn)", "program": "dft", "known_error": "On oxides and halides with a U in our tests, it told rightly whether a magnet has a net moment or is an antiferromagnet in 158 of 184, missed measured ordered moments by 0.3 μB on average, and gave an order to 10 of 11 that really have none. Its competing phases and elements may have used one too. Put on one zero, their energies agreed within 0.13 meV per atom in nine of ten, but about one magnetic run in fifty ended in another state."}, "notes": ["The moments are spins alone, and a site's is that within a sphere whose radius is about 0.4 of its atom's shortest bond.", "A label such as O1 counts that element's sites, in the structure's order.", "The values with spin–orbit coupling rest on a further run, with no atom moved and the spins started along c. All the others leave it out.", "In our tests on oxides of divalent Mn or Ni, the gap in r²SCAN with a U was mostly too narrow, by up to 1.8 eV."], "caution": "Some of these results are doubtful; see the notes after them.", "structure": {"cell": {"a": 8.885, "c": 10.714}, "sites": [["Mn", "18f", 0.0382, 0.264, 0.2134], ["Te", "3a", 0, 0, 0], ["Te", "3b", 0, 0, 0.5], ["O", "18f", 0.0265, 0.1831, 0.889], ["O", "18f", 0.0318, 0.1974, 0.403]], "relaxed_in": "r²SCAN+U (U = 1.7 eV on Mn)", "starting_structure": "a measured one from the Crystallography Open Database"}, "values": {"magnetic_order": "antiferromagnetic", "kind_of_order_is_decided_in_this_method": true, "net_moment_μB_per_formula_unit": 0.0, "site_moments_μB": {"Mn": [4.19, -4.19], "O1": [0.06, -0.06, 0.02, -0.02], "O2": 0.0}, "with_spin_orbit": {"sizes_of_spin_moments_μB": {"Mn": 4.19}}, "without_it_on_the_same_k_points": {"sizes_of_spin_moments_μB": {"Mn": 4.19}}, "list_of_orders": [{"order": "the ground state's order (spins opposed in 2/3 of the Mn–Mn pairs at 3.24 Å, 1/3 at 3.31 Å and 1/3 at 3.36 Å)", "energy_meV_per_magnetic_atom": -15.1}, {"order": "spins opposed in 1/3 of the Mn–Mn pairs at 3.24 Å, 2/3 at 3.31 Å and 2/3 at 3.36 Å", "energy_meV_per_magnetic_atom": -14.9}, {"order": "spins opposed in 1/3 of the Mn–Mn pairs at 3.24 Å, 1/3 at 3.31 Å and 2/3 at 3.36 Å", "energy_meV_per_magnetic_atom": -14.0}, {"order": "spins opposed in all of the Mn–Mn pairs at 3.24 Å, all at 3.31 Å and 1/3 at 3.36 Å", "energy_meV_per_magnetic_atom": -13.9}, {"order": "parallel spins", "energy_meV_per_magnetic_atom": 0}]}, "measured": ["The measured magnetic order is antiferromagnetic, incommensurate, with k = (0, 0, 0.430), at 5 K, by neutron diffraction, on a powder (Ivanov et al., arXiv:1104.5560, 2011).", "A real order can be non-collinear, or repeat over a longer distance than any of the few arrangements that are calculated."], "ground_state": {"method": "r²SCAN+U", "program": "dft", "energy_above_hull_meV_per_atom": 9}, "notes_on_the_results": {"notes": ["By their coarse meshes of k-points, the list's energies can be several meV off.", "Spins are opposed in 2/3 of the Mn–Mn pairs at 3.24 Å and in 1/3 at 3.31 Å.", "This is the lowest state found from 15 collinear starts. The list's distances and energies, per Mn, are from rougher runs with fewer k-points, on the structure relaxed from parallel spins. With the full k-points, and relaxed only where that promised a gain, this state lies 15.1 meV per Mn below parallel spins. Relaxing this order promised next to no gain, so its structure is the one to which the parallel start relaxed. The list leaves out further states, from −13.7 up."]}}